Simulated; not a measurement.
{"material": "amorphous SiO₂/largely crystalline HfO₂ with an oxide layer of 75% Gd and 25% Sr", "family": "dipole layers between amorphous silica and largely crystalline hafnia", "design": {"dopant": "Sr", "codopant": "Gd", "share": 75}, "added_cations_1e14_per_cm2": {"Gd": 5.44, "Sr": 1.81}, "method": "Learned potentials made this structure. NEP89 quenched the two films, and PET-MAD relaxed them, and then, with every mass set to 25 u, melted the middle of the stack at 5000 K, held it at 3200 K for 4.5 ps, cooled it to 1400 K in 9 ps and then to 100 K, and relaxed it. r²SCAN in VASP at 420 eV (PAW, Γ point, dipole correction) then relaxed it for up to 12 steps, towards 0.12 eV/Å. Atoms tagged 0 stayed where the potentials put them, and those tagged 2 moved as one body. A threshold shift is the vacuum step of a blank, which is the same stack with a layer of HfO₂, less this stack's. The learned potential is poor for open 4f shells, so it melted Y in place of Gd, and only the DFT relaxation tells the two apart. There Gd is trivalent, with its 4f electrons held in the core, so their levels are left out of the gap. Our DFT code has no PAW file of Eu, Gd or Yb with 4f in the core, so VASP calculated these cells. The undoped ones are our DFT code's.", "check_against_measurements": "This method missed its check: for six elements, differences between mean shifts were 0.32 V off, where 0.25 was allowed and predicting no change gives 0.44. That supports a large change's direction, and not its size. The other quantities are unchecked. Measured with Gd alone, in other stacks: about −0.35 V from a cap of unknown dose, though +0.11 V without the gate's silicon overlayer (Caraveo-Frescas et al., Applied Physics Letters, 2012). Measured with Sr alone, in other stacks: the most negative of five caps of unknown dose (Kirsch et al., Applied Physics Letters, 2008), whose shifts were 0.25 to 0.6 V in size (Sivasubramani et al., VLSI Symposium 2007).", "limits": "There is no silicon channel, gate metal or fixed charge, and the layer was put at the interface by hand. The potentials have no explicit long-range electrostatics. PET-MAD's energies favour large dipoles more than r²SCAN's do, so it probably exaggerates differences between layers. The slab's free faces can set its gap. The melt's height is fixed by an assumed volume for each oxide, which the added thickness mostly repeats.", "note": "This is one small glass. Its step scatters from glass to glass by 0.6 to 1.2 V, depending on the layer, so only the mean of many is a prediction. A state's shares are of its weight inside VASP's PAW spheres, and another division would give other shares.", "zero_of_the_shifts": "The blank only adds HfO₂ to HfO₂, which should shift nothing, yet its vacuum step lies 0.26 ± 0.05 V from that of the stack with no layer, for an unknown cause. So the zero of these shifts is unsure by about that much, and those from the blank were mostly more negative than the measured ones.", "threshold_shift_of_all_cells_V": {"mean": -0.618, "standard_error": 0.074, "cells": 128, "mean_from_the_stack_with_no_layer": -0.353}, "r2SCAN": {"vacuum_step_hafnia_less_silica_eV": -1.602, "slab_gap_eV": 4.297, "highest_filled_state_shares": {"O": 0.96, "Si": 0.01, "Hf": 0.0, "Gd": 0.03, "Sr": 0.0}, "lowest_empty_state_shares": {"O": 0.16, "Si": 0.0, "Hf": 0.82, "Gd": 0.01, "Sr": 0.0}, "threshold_shift_V": -0.023, "largest_force_left_eV_per_angstrom": 0.582, "dopants": {"Gd": {"effective_coordination_number": 5.29, "oxygen_bond_angstrom": 2.296, "share_of_its_oxygens_on_Si": 0.5, "share_of_its_oxygens_on_Hf": 0.58}, "Sr": {"effective_coordination_number": 5.11, "oxygen_bond_angstrom": 2.505, "share_of_its_oxygens_on_Si": 0.73, "share_of_its_oxygens_on_Hf": 0.27}}, "Si_O_Si_bridges": 40, "oxygens_on_one_Si": 16, "O_O_bonds": 0}, "structure_from_the_learned_potentials": {"cell_angstrom": [10.5, 10.5, 29.0], "elements": "O Si O O O O O O O O O O O Si Si Si O O Si Si O O O O Si Si O Si Si O Si O Si O O O O Si O Si Si O O O Si O O O O O Si O O O O O O O Si O Si O Si O O Si Si Si Si O O O O Hf O O O Hf O O O Hf O O Hf O O Hf Hf O O Hf O O O O Hf O O O O Hf Hf O Hf O Hf Hf O Hf O O O Hf O O Hf O O Hf O O O Hf Hf O Hf O O O O Hf Hf O O Hf O O O O O Hf O O O Gd O Gd O Sr O Gd O O Gd Gd O O Sr O Gd O O", "tags": "1001100011101111001100100000111001101100011111010110100111100001110011001211212221112211222111111221212222212112122211212211211122122112211122211111111111111111111", "positions_angstrom": [[4.602, 10.371, 13.604], [8.002, 7.991, 5.947], [7.133, 3.147, 7.318], [8.156, 6.298, 9.216], [8.833, 4.64, 14.311], [8.863, 3.274, 5.41], [6.727, 7.056, 5.56], [1.797, 2.548, 8.397], [7.245, 6.134, 12.879], [5.835, 7.056, 18.116], [2.732, 3.175, 12.49], [3.029, 1.208, 6.483], [7.343, 8.52, 11.977], [6.93, 3.097, 10.823], [9.934, 3.408, 11.524], [1.619, 5.701, 18.002], [7.755, 9.486, 5.285], [6.931, 1.698, 5.061], [2.172, 4.664, 12.201], [4.19, 8.792, 13.748], [6.109, 5.636, 7.693], [7.339, 0.576, 7.421], [10.448, 3.444, 10.01], [2.779, 5.827, 8.298], [5.842, 5.8, 6.106], [6.678, 1.872, 8.188], [9.803, 2.257, 7.866], [6.895, 0.259, 5.863], [4.474, 9.34, 9.604], [4.342, 5.131, 15.678], [8.217, 6.119, 14.231], [10.271, 7.116, 8.078], [10.006, 3.238, 6.547], [0.209, 9.809, 12.141], [2.112, 5.681, 13.49], [5.298, 10.439, 5.865], [6.034, 6.657, 10.538], [6.371, 7.222, 12.034], [10.113, 4.796, 6.993], [2.876, 5.554, 6.699], [8.895, 7.682, 8.736], [7.143, 1.926, 9.714], [6.403, 4.293, 9.885], [3.826, 10.418, 10.611], [7.595, 9.465, 10.69], [10.164, 1.951, 12.243], [8.03, 8.326, 7.531], [2.915, 5.326, 10.893], [1.516, 6.285, 6.114], [5.895, 2.59, 11.955], [9.998, 0.511, 11.408], [4.183, 9.732, 8.03], [8.307, 3.593, 11.581], [0.881, 2.665, 5.898], [4.234, 6.1, 5.975], [8.864, 8.768, 9.899], [2.624, 8.431, 13.528], [3.85, 7.818, 9.744], [2.708, 6.596, 9.798], [3.01, 3.944, 6.505], [10.464, 6.344, 6.654], [6.355, 4.455, 5.291], [4.367, 0.51, 7.068], [1.396, 7.276, 10.455], [0.205, 0.854, 9.947], [6.632, 5.761, 9.268], [2.219, 2.569, 6.817], [7.271, 3.165, 5.705], [0.358, 2.204, 9.07], [6.158, 9.494, 9.888], [9.401, 7.14, 5.648], [5.075, 1.674, 7.971], [7.601, 9.268, 16.402], [9.215, 10.063, 23.511], [3.95, 1.85, 20.12], [8.854, 1.713, 18.255], [5.715, 8.6, 22.118], [9.15, 5.938, 19.496], [2.215, 0.823, 21.931], [2.216, 3.348, 22.119], [7.465, 0.857, 23.887], [7.443, 8.59, 18.341], [0.451, 9.86, 20.257], [9.457, 7.23, 14.303], [7.464, 7.481, 22.408], [3.963, 6.107, 23.879], [7.497, 7.244, 20.154], [9.761, 8.148, 16.137], [2.215, 10.065, 23.512], [3.966, 8.915, 23.939], [9.213, 0.817, 21.928], [5.669, 0.554, 19.832], [7.328, 1.966, 20.323], [7.012, 3.881, 16.699], [0.118, 1.949, 16.412], [7.483, 4.723, 19.936], [5.911, 5.518, 16.682], [3.965, 0.857, 23.883], [2.215, 8.598, 22.12], [2.961, 6.633, 17.803], [5.716, 6.074, 21.926], [0.313, 2.782, 18.312], [3.965, 2.232, 22.412], [9.215, 3.343, 22.123], [5.715, 4.816, 23.508], [7.462, 3.667, 23.938], [3.963, 7.484, 22.409], [8.817, 0.598, 16.467], [7.464, 8.915, 23.934], [3.969, 8.284, 18.688], [2.403, 9.409, 18.248], [0.466, 3.664, 23.938], [5.279, 4.453, 18.586], [5.716, 10.066, 23.511], [9.216, 8.594, 22.12], [0.462, 6.105, 23.888], [7.351, 3.182, 18.605], [4.176, 7.108, 20.277], [9.218, 6.067, 21.927], [2.207, 0.222, 19.907], [2.209, 6.072, 21.929], [3.966, 3.666, 23.937], [9.386, 4.226, 18.459], [9.296, 0.373, 19.88], [0.464, 7.478, 22.413], [1.914, 1.42, 18.286], [5.814, 5.916, 19.884], [5.871, 1.723, 18.163], [0.466, 8.914, 23.939], [7.464, 6.108, 23.879], [5.521, 9.573, 18.14], [2.214, 4.816, 23.511], [7.464, 2.23, 22.413], [4.008, 9.756, 20.187], [1.949, 4.095, 18.339], [0.465, 2.229, 22.412], [5.715, 3.349, 22.117], [1.186, 8.236, 16.125], [3.678, 1.117, 16.298], [0.233, 2.01, 20.184], [5.718, 0.823, 21.93], [9.215, 4.815, 23.511], [0.463, 0.855, 23.883], [7.452, 9.91, 19.886], [8.364, 0.291, 11.251], [5.515, 10.461, 15.989], [8.823, 7.083, 17.835], [3.824, 2.69, 18.02], [0.624, 6.239, 19.187], [0.507, 3.897, 14.769], [7.183, 6.426, 15.438], [4.031, 1.413, 12.067], [4.4, 8.474, 15.368], [9.338, 9.703, 18.063], [2.745, 6.73, 15.395], [1.744, 0.011, 16.473], [0.43, 4.501, 12.206], [10.081, 10.018, 15.424], [6.937, 3.228, 14.216], [1.033, 5.561, 16.47], [0.862, 7.843, 12.426], [5.043, 7.723, 12.827], [7.269, 1.236, 15.428]]}, "structure_after_r2SCAN": {"cell_angstrom": [10.5, 10.5, 29.0], "elements": "O Si O O O O O O O O O O O Si Si Si O O Si Si O O O O Si Si O Si Si O Si O Si O O O O Si O Si Si O O O Si O O O O O Si O O O O O O O Si O Si O Si O O Si Si Si Si O O O O Hf O O O Hf O O O Hf O O Hf O O Hf Hf O O Hf O O O O Hf O O O O Hf Hf O Hf O Hf Hf O Hf O O O Hf O O Hf O O Hf O O O Hf Hf O Hf O O O O Hf Hf O O Hf O O O O O Hf O O O Gd O Gd O Sr O Gd O O Gd Gd O O Sr O Gd O O", "tags": "1001100011101111001100100000111001101100011111010110100111100001110011001211212221112211222111111221212222212112122211212211211122122112211122211111111111111111111", "positions_angstrom": [[5.343, 10.136, 13.382], [8.002, 7.991, 5.947], [7.133, 3.147, 7.318], [8.185, 6.275, 9.19], [9.215, 4.274, 13.842], [8.863, 3.274, 5.41], [6.727, 7.056, 5.56], [1.797, 2.548, 8.397], [7.648, 6.043, 12.621], [6.455, 6.38, 17.702], [2.868, 3.119, 12.497], [3.029, 1.208, 6.483], [7.366, 8.482, 11.951], [6.969, 3.077, 10.762], [9.995, 3.452, 11.555], [2.18, 5.087, 17.668], [7.755, 9.486, 5.285], [6.931, 1.698, 5.061], [2.357, 4.607, 12.056], [4.578, 8.714, 13.575], [6.109, 5.636, 7.693], [7.339, 0.576, 7.421], [10.463, 3.437, 10.02], [2.779, 5.827, 8.298], [5.842, 5.8, 6.106], [6.678, 1.872, 8.188], [9.803, 2.257, 7.866], [6.895, 0.259, 5.863], [4.535, 9.314, 9.582], [4.924, 4.408, 15.374], [8.63, 5.774, 13.915], [10.271, 7.116, 8.078], [10.006, 3.238, 6.547], [0.26, 9.818, 12.122], [2.447, 5.695, 13.273], [5.298, 10.439, 5.865], [6.087, 6.608, 10.496], [6.575, 7.075, 11.966], [10.113, 4.796, 6.993], [2.876, 5.554, 6.699], [8.895, 7.682, 8.736], [7.201, 1.892, 9.687], [6.407, 4.251, 9.834], [3.922, 10.38, 10.625], [7.625, 9.459, 10.691], [10.178, 1.954, 12.27], [8.03, 8.326, 7.531], [3.094, 5.218, 10.742], [1.516, 6.285, 6.114], [5.99, 2.508, 11.914], [10.035, 0.507, 11.402], [4.183, 9.732, 8.03], [8.356, 3.553, 11.477], [0.881, 2.665, 5.898], [4.234, 6.1, 5.975], [8.889, 8.778, 9.89], [3.002, 8.855, 13.325], [3.933, 7.791, 9.712], [2.795, 6.574, 9.791], [3.01, 3.944, 6.505], [10.464, 6.344, 6.654], [6.355, 4.455, 5.291], [4.367, 0.51, 7.068], [1.539, 7.217, 10.576], [0.201, 0.858, 9.94], [6.666, 5.722, 9.232], [2.219, 2.569, 6.817], [7.271, 3.165, 5.705], [0.359, 2.213, 9.069], [6.216, 9.477, 9.85], [9.401, 7.14, 5.648], [5.075, 1.674, 7.971], [8.265, 8.713, 16.063], [9.881, 9.286, 23.038], [4.632, 1.125, 19.655], [9.57, 0.942, 17.841], [6.381, 7.822, 21.644], [9.753, 5.211, 19.12], [2.881, 0.045, 21.458], [2.882, 2.57, 21.646], [8.132, 0.079, 23.413], [8.055, 7.868, 17.87], [1.185, 9.082, 19.792], [9.907, 6.803, 14.11], [8.13, 6.704, 21.934], [4.629, 5.33, 23.405], [8.132, 6.514, 19.738], [10.542, 7.469, 15.953], [2.881, 9.287, 23.039], [4.632, 8.138, 23.465], [9.879, 0.04, 21.454], [6.334, -0.152, 19.374], [7.942, 1.263, 19.855], [7.7, 3.215, 16.299], [0.724, 1.375, 15.948], [8.106, 4.004, 19.441], [6.519, 4.784, 16.339], [4.631, 0.08, 23.409], [2.881, 7.82, 21.647], [3.552, 5.974, 17.49], [6.382, 5.296, 21.452], [0.979, 2.048, 17.877], [4.631, 1.455, 21.938], [9.881, 2.565, 21.649], [6.381, 4.039, 23.034], [8.128, 2.89, 23.464], [4.63, 6.706, 21.936], [9.601, -0.087, 15.999], [8.13, 8.138, 23.461], [4.624, 7.628, 18.296], [3.131, 8.794, 17.791], [1.132, 2.887, 23.464], [5.901, 3.792, 18.163], [6.382, 9.288, 23.038], [9.883, 7.817, 21.646], [1.128, 5.328, 23.414], [8.08, 2.433, 18.163], [4.841, 6.402, 19.846], [9.884, 5.289, 21.453], [2.888, -0.446, 19.424], [2.875, 5.294, 21.455], [4.632, 2.889, 23.464], [10.059, 3.488, 18.081], [10.045, -0.44, 19.42], [1.13, 6.7, 21.939], [2.58, 0.77, 17.807], [6.452, 5.226, 19.452], [6.563, 1.011, 17.678], [1.132, 8.136, 23.465], [8.13, 5.331, 23.405], [6.183, 8.89, 17.766], [2.881, 4.038, 23.037], [8.13, 1.452, 21.939], [4.665, 9.058, 19.778], [2.497, 3.461, 17.86], [1.131, 1.452, 21.938], [6.381, 2.572, 21.643], [1.935, 7.622, 15.703], [4.372, 0.74, 15.823], [0.944, 1.208, 19.734], [6.384, 0.046, 21.457], [9.881, 4.037, 23.038], [1.129, 0.077, 23.409], [8.173, 9.208, 19.375], [8.388, 0.281, 11.305], [6.255, 10.059, 15.718], [9.441, 6.353, 17.45], [4.458, 2.119, 17.548], [1.226, 5.58, 18.91], [0.892, 3.448, 14.508], [7.606, 5.916, 15.154], [4.194, 1.262, 12.154], [4.683, 8.312, 15.193], [10.172, 8.923, 17.559], [3.492, 6.168, 15.099], [2.541, -0.672, 15.91], [0.656, 4.456, 12.115], [10.814, 9.292, 14.957], [7.6, 2.539, 13.779], [1.486, 5.148, 16.172], [1.083, 7.896, 12.596], [5.236, 7.384, 12.857], [8.092, 0.656, 15.048]]}, "run_times": ["melt and quench of 2 cells with the learned potential PET-MAD, 64 runs (163 atoms): 2,127 to 6,183 s each on 4 vCPUs (AMD EPYC, Intel Xeon).", "r²SCAN relaxation in VASP, 128 runs (163 atoms): 764 to 6,133 s each on 16 vCPUs (AMD EPYC, Intel Xeon).", "HSE06 single point in VASP, 4 runs (163 atoms): 1,410 to 1,821 s each on 16 vCPUs (AMD EPYC, Intel Xeon)."]}